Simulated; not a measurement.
{"formula": "SnSb3Se6", "space_group": "P2_1/m", "property": "Mössbauer parameters", "of": {"nucleus": "119Sn"}, "method": {"name": "r²SCAN+rVV10", "program": "dft", "known_error": "In our tests its isomer shifts missed 27 measured ones by 0.12 mm/s on average, and its splittings were typically a quarter off, and too large for tin(II)."}, "notes": ["The parameters are for atoms at rest. Velocities are for the γ ray of 23.87 keV. The splitting has the sign of eQVzz, for the excited level's tabulated quadrupole moment Q of −132 mb (Stone, IAEA, INDC(NDS)-0833, 2021).", "The isomer shift is against CaSnO₃ or SnO₂, from the density at the nucleus by a straight line that is fitted to the measured shifts of 27 sites. How well it ranks similar crystals hasn't been tested.", "Spin–orbit coupling is left out, which can move the gradients at and beside Sn and Sb. In our tests it moved some heavy elements' by next to nothing, and Bi's in Bi₂Se₃ by over half."], "caution": "The crystal's structure or ground state is in some doubt; see the notes after the results.", "values": {"sites": {"Sn": {"isomer_shift_mm_per_s": 3.32, "quadrupole_splitting_mm_per_s": 0.36, "Vzz_1e21_V_per_m2": -4.39, "asymmetry": 0.0, "Vzz_axis": "at 56° to its shortest bond (to Se)"}}}, "structure": {"cell": {"a": 11.835, "b": 3.934, "c": 12.403, "beta": 107.55}, "sites": [["Sn", "2e", 0.1711, 0.25, 0.4837], ["Sb", "2e", 0.3519, 0.25, 0.9494], ["Sb", "2e", 0.587, 0.25, 0.6411], ["Sb", "2e", 0.9455, 0.25, 0.1751], ["Se", "2e", -0.0079, 0.25, 0.6274], ["Se", "2e", 0.1324, 0.25, 0.9861], ["Se", "2e", 0.246, 0.25, 0.2883], ["Se", "2e", 0.567, 0.25, 0.8829], ["Se", "2e", 0.6113, 0.25, 0.4346], ["Se", "2e", 0.7431, 0.25, 0.2217]], "relaxed_in": "r²SCAN+rVV10", "starting_structure": "a calculated one from the Alexandria database"}, "ground_state": {"method": "r²SCAN+rVV10", "program": "dft", "energy_above_hull_meV_per_atom": 59, "magnetic_order": "none"}, "notes_on_the_results": {"notes": ["By Löwdin's projections, Sn's valence shell holds 1.80 s and 1.80 p electrons, of which the p orbital along the axis of Vzz holds 0.63 electrons, and the two across it 0.59 each on average. These counts move charge from anions to cations, so they compare only between sites with like neighbours, and to about 0.03 electron. In our tests an imbalance of under 0.2 electron followed the gradient poorly. In a few test crystals an s electron was worth about +3.6 mm/s of shift, and a p electron −0.4.", "The remaining notes are on the crystal's structure and ground state.", "Started from a learned potential's guess instead, DFT relaxes the crystal into another form, with space group P2_1/m and 27.67 Å³ per atom, which is 16 meV per atom lower, and which the energy above the hull doesn't count."]}, "run_times": {"this_property": ["r²SCAN+rVV10 single point with electric field gradients, 2 runs (20 atoms): 29 s (168 k-points) and 70 s (360 k-points) on 16 vCPUs (AMD EPYC).", "r²SCAN+rVV10 single point (20 atoms, 168 k-points): 55 s on 16 vCPUs (AMD EPYC).", "Together these used 41 vCPU-minutes."]}}